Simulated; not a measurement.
{"formula": "K2Au(HF2)F4", "space_group": "P-1", "property": "spin–orbit splittings at the band edges", "method": {"name": "r²SCAN with spin–orbit coupling", "program": "dft", "known_error": "In our tests on 11 semiconductors with no atom heavier than tellurium, r²SCAN's split-off energies were typically 5% under the measured ones (in Carrier and Wei, arXiv:cond-mat/0403409), while its gaps are usually too narrow, and its spin splittings have had only one test against measurement (Sakano et al., arXiv:1205.3005)."}, "notes": ["The bands, and so the gap, were made self-consistent with spin–orbit coupling, with no atom moved.", "The crystal has an inversion, which with time reversal keeps every level twofold, so no band's spins are split.", "Coordinates of k are in the reciprocal axes of the conventional cell.", "The remaining notes are on the crystal's structure and ground state.", "In our tests on compounds of Rh, Ir, Pd, Pt or Au with oxygen or a halogen, the gap in r²SCAN was typically 30 to 50% narrower than HSE06's, which may itself be too wide.", "With spin–orbit coupling a gap in r²SCAN is usually too narrow, so it needn't be nearer the real one than the gap without."], "structure": {"cell": {"a": 4.952, "b": 6.135, "c": 6.497, "alpha": 103.46, "beta": 104.77, "gamma": 109.96}, "sites": [["K", "2i", 0.444, 0.2865, 0.6786], ["Au", "1a", 0, 0, 0], ["H", "1g", 0, 0.5, 0.5], ["F", "2i", 0.1097, 0.41, 0.3943], ["F", "2i", 0.134, 0.9088, 0.262], ["F", "2i", 0.4152, 0.2405, 0.0731]], "relaxed_in": "r²SCAN", "starting_structure": "a calculated one from the Alexandria database"}, "values": {"r²SCAN_gap_without_the_coupling_eV": 3.14, "r²SCAN_gap_with_the_coupling_eV": 2.98, "valence_top_at": "near k = (−0.5, 0.04, 0.46)", "conduction_bottom_at": "near k = (−0.33, 0.5, 0.33)", "valence_spin_splitting_meV": 0, "valence_spin_splitting_coefficient_α_eV_Å": 0, "conduction_spin_splitting_meV": 0, "conduction_spin_splitting_coefficient_α_eV_Å": 0}, "ground_state": {"method": "r²SCAN", "program": "dft", "energy_above_hull_meV_per_atom": 39, "magnetic_order": "none"}, "notes_on_the_results": {"notes": ["Without the coupling, the valence edge at the zone-boundary point k = (0.5, 0, −0.5) has three levels within 273 meV. With it, the second pair of levels there lies 165 meV lower than the first, and the third 674 meV lower. The closest fit to one threefold level has a split-off energy of 558 meV. That doesn't count as a value, since without the coupling another level lies only 137 meV beyond them, and may be among those pairs.", "Without the coupling, the conduction edge isn't a threefold level that lies clear of the other bands, so it gets no split-off energy."]}, "run_times": {"this_property": ["r²SCAN+SOC single point with band energies (10 atoms, 60 k-points, with a search for the band edges over many further k-points): 15 s on 16 vCPUs (Intel Xeon)."]}}